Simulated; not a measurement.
{"title": "A matched pair for the selective deposition of Si: Si₂H₆, with no inhibitor, on bare Si and on SiOCH", "precursor": "Si₂H₆ [disilane]", "series": ["Selective deposition: each precursor, with no inhibitor, on two surfaces. The first is bare Si(100), with buckled dimers (p(2×2)), and the second is methylated amorphous SiO₂ (a model of SiOCH), with 2.8 Si–CH₃ and 1.4 OH per nm²", "Selective deposition: Si₂H₆ [disilane], with no inhibitor, on two surfaces. The first is bare Si(100), with buckled dimers (p(2×2)), and the second is each member in turn"], "method": "Plane-wave PAW DFT, on periodic slabs. Learned potentials quenched any glass and proposed the poses and paths, and r²SCAN+rVV10 refined the lowest, so it gives the structures, bond lengths and charges. The other functionals' energies are single points on those structures, with hybrids only where the slab has a gap. A lower pose or path may exist, and only a few sorts of first reaction were searched.", "known_errors": "Such calculations failed our test of whether they predict a measured selectivity. A kinetic rule, which we fixed beforehand, turned their energies into a call of growth on one surface, on the other, or with no selectivity. It was right for 22 of 50 published cases (44%), where always saying “no selectivity” is right for 25. Of the 25 selective cases it got 6 and had 3 backwards, and it called 9 of the other 25 selective. Where all the functionals agreed it was right for 19 of 38. On 24 further cases it got 11, as does that same guess. This tests the slabs, the energies and that rule together, and says nothing of any one energy's accuracy. The simpler comparisons of rates that are given here weren't tested themselves, and neither they nor the methods' agreement should be read as a forecast of whether or where a film grows. Each surface is one small, ideal patch, which is taken to stay as it is. A rate is that of the most reactive site that was found, however scarce, so a face with few such sites can seem as reactive as one with many. Steps, grain boundaries, dirt, later reactions, the precursor's decomposition in the gas and the growth of nuclei are left out, so a ratio of first steps' rates isn't a film's selectivity. This method's transition states missed our check against measurements: r²SCAN+rVV10 put 18 of 19, mostly of small molecules on silicon and metals, lower against the gas than experiments do, and was off by 0.38 eV on average (76% of their mean size, or 3.7 decades in a rate at 250 °C), and rev-vdW-DF2 by 0.30 eV (59%). A second check judged r²SCAN+rVV10's mean errors by pass marks that we fixed beforehand. Its measurements are mostly of small molecules, and its desorptions mostly of weakly bound ones, near 200 K. The 55 free-energy barriers to desorption from metals were 22% off, mostly too high, which passes, but is no better than guessing one value for all (rev-vdW-DF2 was 30% off, mostly too low, and misses). Without Au and Ag r²SCAN+rVV10's error is 32%, which would miss. The 31 on bare oxides and graphite were 18% off, which passes (rev-vdW-DF2 was 29% off, and misses). The 20 prefactors of desorption were 1.5 decades off, mostly too high, which only just passes, but is no better than guessing one value for all. The 16 free-energy barriers to a first reaction on metals were 26% off, mostly too low, which misses (rev-vdW-DF2 was 26% off, mostly too low, and misses). The 14 free-energy barriers to a layer's decomposition on metals were 51% off, mostly too high, which misses, and is no better than guessing one value for all (rev-vdW-DF2 was 50% off, and misses). The worst was four times too high, in a perfect layer that left its fragments no free site, and 3 more layers gave no value. The 10 chances that a precursor reacts at a collision were 4.2 decades off, too high in 8, which misses, and is no better than guessing one value for all (rev-vdW-DF2 was 4.0 decades off, too high in 8, and misses). About half of those references are our estimates from the dose that saturates a face, whereas the calculation is for its best site. The 12 chances that H₂ or CH₄ reacts at a collision with a metal were 1.6 decades off, too high in 12, which passes (rev-vdW-DF2 was 1.0 decades off, too high in 10, and passes). The 43 full layers' densities were 27% off, which misses. On metals the outcome was right for 42 of 43 molecules that react on heating, and 18 of 27 that leave whole, which misses. Another 5 of its slowest cases hadn't ended. No rate was checked for a precursor of Mo, Ru or Hf, on a native oxide, or for any precursor on a layer. The SiOCH slab may not be in its lowest form. ", "definitions": "Energies are electronic ones, in eV, with no zero-point term. A binding energy, a top and a reaction energy count from the surface and the molecule apart, and are negative where they lie lower. A reaction's top is its highest saddle, or what stands in for one, and its products may lie higher still. Its barrier is that top above the whole molecule's bound state, as it's given. No barrier was searched between that state and the gas or a path's start, so the desorption barrier is taken as the binding's size. A reaction's values are those of the site where its path was followed, and its product may lie lower at another. A table of the fastest reaction's rates takes each method's own fastest at each temperature. A star marks what is bound to the surface, and ·H a molecule or ligand that has taken up a hydrogen.", "rates": {"about": "Rates are by transition-state theory, from each named method's energies on r²SCAN+rVV10's structures, with a value for each temperature. The spread is the range of the methods' logarithms. rev-vdW-DF2 and optB88-vdW are close kin, so their agreement shows little. Gases are ideal, with their translation, rigid rotation, symmetry number and spin. Calculated vibrations are r²SCAN+rVV10's harmonic ones, of the whole molecule and of the surface's light atoms that it engages. A small imaginary one counts as real, and any under 50 cm⁻¹ is raised to that. Estimated vibrations come from a rule of ours, which turns a gas's rigid motions into soft vibrations and is fitted to calculated ones, so their prefactors are only typical ones. On 919 calculated states, most of them outside that fit, it misses the free energy's thermal part by 12% on average (about 13-fold in a rate at 280 °C), and by far more with bulky ligands, so it's shifted to match a like calculated state where there is one. Every site is taken to cover 0.2 nm², to match the calculated one, to ignore its neighbours and to trap each molecule that strikes it while it's empty. Desorption follows from that by detailed balance. “At once” marks a constant over kT/h, about 10¹³ s⁻¹, where this theory fails and no spread is given. A reaction's rate is how fast an unreacted site is converted for good, if that were its only reaction. A product can fall back until its by-product leaves, or until a further step uses it up, which is assumed to take a second. Only the time that a site spends unreacted is counted, so a rate can exceed that step's. The rate includes the wait for a molecule, so it can't exceed the collisions, and methods that all reach that limit may still differ on the barrier. Tunnelling, other conformers and a weakly bound molecule's free gliding are left out, so the spread isn't the whole error. These are single steps on an ideal face, and not rates of growth.", "celsius": [400, 500, 600], "pressures_Pa": {"precursor": 10}}, "surfaces": {"bare Si": {"is": "bare Si(100), with buckled dimers (p(2×2))", "note": "The p(2×2) buckling stands in for the real face's closely related c(4×2).", "slab's_band_edges_from_the_vacuum_eV": {"r²SCAN+rVV10": {"highest_filled": -5.35, "lowest_empty": -4.9}, "HSE06-D3(BJ)": {"highest_filled": -5.51, "lowest_empty": -4.7}}}, "SiOCH": {"is": "methylated amorphous SiO₂ (a model of SiOCH), with 2.8 Si–CH₃ and 1.4 OH per nm²", "note": "This is one patch of 1.5 nm² of one glass, whose sites differ from each other and from other patches'. It has strained small rings, and hollows about 5 Å deep. Its methyls are all on top, where a real low-k film also has them inside, and often pores.", "slab's_band_edges_from_the_vacuum_eV": {"r²SCAN+rVV10": {"highest_filled": -7.73, "lowest_empty": -1.43}, "HSE06-D3(BJ)": {"highest_filled": -8.57, "lowest_empty": -1.24}}}}, "precursor_on_the_clean_surfaces": {"bare Si": {"cell": "1.18 nm², 72 atoms before the gas, 2×2 k-points and 510 eV", "doubts": ["Scissions were searched for within a row of dimers. One across the trough between two rows is given only if a pose fell that way, and its top might be lower, as one molecule's was by 0.25 eV."], "whole_molecule": {"held_by": "one of its H, which bridges to the face's Si", "shortest_distances_Å": {"its H to the face's Si": 1.79}, "its_most_stretched_bond": "Si–H, by 5%", "binding_energy_eV": {"r²SCAN+rVV10": -0.63, "rev-vdW-DF2": -0.6, "optB88-vdW": -0.68, "HSE06-D3(BJ)": -0.84, "spread": "0.24 eV (38%)"}, "vibrations": "calculated", "desorption": {"log10_prefactor_per_second_at_500_C": 15.3, "log10_rate_constant_per_second": {"r²SCAN+rVV10": [11.7, 12.2, 12.5], "rev-vdW-DF2": [11.9, 12.4, 12.7], "optB88-vdW": [11.4, 11.9, 12.3], "HSE06-D3(BJ)": [10.2, 10.8, 11.3], "spread": [1.6, 1.4]}}}, "fastest_reaction_by_r²SCAN+rVV10_at_500_C": {"equation": "Si₂H₆ → SiH₂(SiH₃)* + H*", "doubts": ["Some of these results are doubtful; see the notes after them."], "sort": "scission of its Si–H bond", "lengths_at_its_top_Å": {"Si–H, parting": 1.62, "Si–Si, forming": 2.97, "H–Si, forming": 1.85}, "barrier_eV": {"r²SCAN+rVV10": 0.12, "rev-vdW-DF2": 0.18, "optB88-vdW": 0.24, "HSE06-D3(BJ)": 0.22, "spread": "0.12 eV (100%)"}, "top_eV": {"r²SCAN+rVV10": -0.51, "rev-vdW-DF2": -0.42, "optB88-vdW": -0.44, "HSE06-D3(BJ)": -0.62, "spread": "0.20 eV (39%)"}, "reaction_energy_eV": {"rev-vdW-DF2": -2.01, "optB88-vdW": -2.08, "HSE06-D3(BJ)": -2.32}, "vibrations": "calculated", "log10_prefactor_per_second_at_500_C": 11.4, "notes_on_the_results": {"doubts": ["By r²SCAN+rVV10 at 500 °C its product mostly falls back, so its rate rests on the assumed further step, and would be higher if that is quicker."]}}, "other_reactions": [{"equation": "Si₂H₆ → SiH₃* + SiH₃*", "doubts": ["Its top is the highest structure on the lowest way through all that DFT's search calculated, and may be no true saddle."], "r²SCAN+rVV10": {"top_eV": 0.05, "reaction_energy_eV": -2.58}}]}, "SiOCH": {"cell": "1.45 nm², 109 atoms before the gas, 1×1 k-points and 540 eV", "whole_molecule": {"held_by": "no bond or hydrogen bond, going by distances", "shortest_distances_Å": {"its H to the face's H": 2.2}, "binding_energy_eV": {"r²SCAN+rVV10": -0.41, "rev-vdW-DF2": -0.42, "optB88-vdW": -0.61, "HSE06-D3(BJ)": -0.57, "ωB97M-V": -0.47, "spread": "0.20 eV (49%)"}, "vibrations": "calculated", "desorption": {"log10_rate_constant_per_second": {"r²SCAN+rVV10": [13.0, "at once", "at once"], "rev-vdW-DF2": [12.8, 13.1, "at once"], "optB88-vdW": [11.5, 11.9, 12.2], "HSE06-D3(BJ)": [11.7, 12.1, 12.4], "ωB97M-V": [12.5, 12.8, 13.0], "spread": [1.5, null, null]}}}, "fastest_reaction_by_r²SCAN+rVV10_at_500_C": {"equation": "O–H* + Si₂H₆ → O–SiH₂(SiH₃)* + H₂", "sort": "exchange of its H with the face's O–H", "lengths_at_its_top_Å": {"O–H, parting": 1.1, "Si–H, parting": 1.72, "H–H, forming": 1.19, "Si–O, forming": 1.88}, "barrier_eV": {"r²SCAN+rVV10": 1.58, "rev-vdW-DF2": 1.6, "optB88-vdW": 1.66, "HSE06-D3(BJ)": 1.66, "ωB97M-V": 1.75, "spread": "0.17 eV (11%)"}, "top_eV": {"r²SCAN+rVV10": 1.18, "rev-vdW-DF2": 1.18, "optB88-vdW": 1.06, "HSE06-D3(BJ)": 1.09, "ωB97M-V": 1.27, "spread": "0.21 eV (18%)"}, "reaction_energy_with_the_by_product_in_the_gas_eV": {"r²SCAN+rVV10": -1.02, "rev-vdW-DF2": -1.0, "optB88-vdW": -1.19, "HSE06-D3(BJ)": -1.07, "ωB97M-V": -1.05, "spread": "0.19 eV (19%)"}, "desorption_barrier_of_the_by_product_eV": {"r²SCAN+rVV10": 0.04, "rev-vdW-DF2": 0.05, "optB88-vdW": 0.07, "HSE06-D3(BJ)": 0.07, "ωB97M-V": 0.06, "spread": "0.03 eV"}, "vibrations": "calculated", "log10_prefactor_per_second_at_500_C": 11.4}, "other_reactions": [{"equation": "O–H* + Si₂H₆ → O–SiH₃* + SiH₄", "r²SCAN+rVV10": {"top_eV": 1.4, "reaction_energy_with_the_by_product_in_the_gas_eV": -1.11}}]}}, "comparison": {"about": "These are calculated steps on ideal slabs, and no forecast of whether or where a film grows, even where the methods agree. A rule that we built on such steps called 22 of 50 published cases of selective deposition rightly (44%), where always saying “no selectivity” gets 25. What follows comes from the same states as the rates above. The precursor's uptake is how often an empty site gains it for at least a second. Where the bound molecule stays that long, every collision is assumed to count, less any that a calculated saddle before that state turns back. Otherwise it's the collisions times the chance of its likeliest reaction that leaves its central atom there. It has a range where a product can fall back or carry that atom off, or where the whole molecule, if it ignored its neighbours, would fill most sites but leaves within a second, as the further step that uses that state up takes a second or no time. Where r²SCAN+rVV10 has a by-product leave within that second, its calculated exit is the further step, and gives no range.", "log10_of_the_precursor's_uptake_on_bare Si_over_that_on_SiOCH": {"r²SCAN+rVV10": [11.5, "8.8 to 10.1", "7.1 to 8.9"], "rev-vdW-DF2": [10.3, "7.5 to 9.6", "6.8 to 8.4"], "optB88-vdW": [9.8, "7.0 to 8.9", "6.1 to 7.8"], "HSE06-D3(BJ)": [11.5, "8.8 to 10.2", "7.1 to 9.0"], "spread": [1.8, 1.2]}, "at_500_C": "By r²SCAN+rVV10, on bare Si the precursor is taken up by reacting (Si₂H₆ → SiH₂(SiH₃)* + H*), at about 10^2 s⁻¹, or at about 10^3 s⁻¹ if that product, which can fall back, is used up at once. On bare Si that reaction may have an easier way than the one that is given, so the rate may be too low. On SiOCH the precursor is taken up by reacting (O–H* + Si₂H₆ → O–SiH₂(SiH₃)* + H₂), at about 10^-7 s⁻¹. Its calculated uptake is at least tenfold faster on bare Si by all 4 methods."}, "run_times": {"about": "Measured hours of all the calculations that this pair draws on, most of which other records share. A card is a GPU.", "programs": ["dft", "dft", "PET-MAD-S 1.6.0", "simple-dftd3 1.7"], "r²SCAN+rVV10": {"core_hours": 169.36}, "rev-vdW-DF2": {"core_hours": 5.95}, "optB88-vdW": {"core_hours": 6.9}, "HSE06-D3(BJ)": {"core_hours": 19.79}, "ωB97M-V": {"core_hours": 16.79, "card_hours": 0.01}, "searches, and other runs": {"core_hours": 88.9, "card_hours": 0.12}}}